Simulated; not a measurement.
{"material": "amorphous SiO₂/largely crystalline HfO₂ with an oxide layer of 75% Sc and 25% Mg", "family": "dipole layers between amorphous silica and largely crystalline hafnia", "design": {"dopant": "Mg", "codopant": "Sc", "share": 75}, "added_cations_1e14_per_cm2": {"Mg": 1.81, "Sc": 5.44}, "method": "Learned potentials made this structure. NEP89 quenched the two films, and PET-MAD relaxed them, and then, with every mass set to 25 u, melted the middle of the stack at 5000 K, held it at 3200 K for 4.5 ps, cooled it to 1400 K in 9 ps and then to 100 K, and relaxed it. r²SCAN at 500 eV (PAW, Γ point, dipole correction) then relaxed it for up to 12 steps, towards 0.12 eV/Å. Atoms tagged 0 stayed where the potentials put them, and those tagged 2 moved as one body. The undoped stacks' and crystalline oxides' values were calculated beforehand in the DFT code, with the same PAW files. A threshold shift is the vacuum step of a blank, which is the same stack with a layer of HfO₂, less this stack's.", "check_against_measurements": "This method missed its check: for six elements, differences between mean shifts were 0.32 V off, where 0.25 was allowed and predicting no change gives 0.44. That supports a large change's direction, and not its size. The other quantities are unchecked. Measured with Sc alone, in other stacks: −0.05 V for a whole film of its oxide, with fixed charge taken out (Adachi et al., ECS Transactions 11(4), 157, 2007).", "limits": "There is no silicon channel, gate metal or fixed charge, and the layer was put at the interface by hand. The potentials have no explicit long-range electrostatics. PET-MAD's energies favour large dipoles more than r²SCAN's do, so it probably exaggerates differences between layers. The slab's free faces can set its gap. The melt's height is fixed by an assumed volume for each oxide, which the added thickness mostly repeats.", "note": "This is one small glass. Its step scatters from glass to glass by 0.6 to 1.2 V, depending on the layer, so only the mean of many is a prediction. A state's shares are as the DFT code divides it among the atoms, and another division would give other shares.", "zero_of_the_shifts": "The blank only adds HfO₂ to HfO₂, which should shift nothing, yet its vacuum step lies 0.26 ± 0.05 V from that of the stack with no layer, for an unknown cause. So the zero of these shifts is unsure by about that much, and those from the blank were mostly more negative than the measured ones. This layer's mean shift is negative from the blank and positive from the stack with no layer, so the calculation doesn't show which way it moves a threshold.", "threshold_shift_of_all_cells_V": {"mean": -0.183, "standard_error": 0.07, "cells": 128, "mean_from_the_stack_with_no_layer": 0.082}, "r2SCAN": {"vacuum_step_hafnia_less_silica_eV": -0.948, "slab_gap_eV": 4.253, "highest_filled_state_shares": {"O": 0.95, "Si": 0.0, "Hf": 0.04, "Mg": 0.0, "Sc": 0.0}, "lowest_empty_state_shares": {"O": 0.47, "Si": 0.02, "Hf": 0.41, "Mg": 0.02, "Sc": 0.09}, "threshold_shift_V": -0.107, "largest_force_left_eV_per_angstrom": 0.114, "dopants": {"Mg": {"effective_coordination_number": 4.06, "oxygen_bond_angstrom": 2.013, "share_of_its_oxygens_on_Si": 0.38, "share_of_its_oxygens_on_Hf": 0.62}, "Sc": {"effective_coordination_number": 4.96, "oxygen_bond_angstrom": 2.081, "share_of_its_oxygens_on_Si": 0.33, "share_of_its_oxygens_on_Hf": 0.75}}, "Si_O_Si_bridges": 39, "oxygens_on_one_Si": 17, "O_O_bonds": 0}, "structure_from_the_learned_potentials": {"cell_angstrom": [10.5, 10.5, 29.0], "elements": "O Si O O O Si Si Si Si O O Si O O Si O O Si O O O Si O O O O O Si Si Si O O O O O Si O Si O Si O O O Si Si O O O Si Si O O Si O Si O O O O O O Si O O Si O O O O O O Si Hf O O Hf O Hf O Hf O O Hf O Hf O O O O O Hf Hf Hf O O Hf O O O Hf O Hf O Hf O O O O Hf Hf Hf Hf O Hf O O O Hf O O O O O Hf O Hf O O O O Hf O O O O Hf O O O O O Hf O O O Mg O Sc Sc Sc O O O Sc O O Mg Sc O O O O Sc", "tags": "0001011010000111101011011110001101000101110000011001111010000110010101112222112111222211111122212211222211112211122221122121221111122111212222111111111111111111111", "positions_angstrom": [[9.705, 2.914, 5.459], [5.353, 4.503, 6.869], [2.316, 9.972, 5.983], [6.14, 4.281, 11.068], [0.91, 6.389, 7.799], [1.655, 8.482, 11.065], [5.373, 9.826, 16.236], [0.956, 6.766, 6.2], [4.146, 8.442, 12.798], [6.154, 0.969, 8.065], [7.594, 1.298, 5.897], [10.492, 2.656, 8.609], [0.578, 3.699, 7.513], [8.321, 8.335, 10.524], [8.005, 1.049, 12.624], [1.404, 7.483, 9.876], [1.955, 9.976, 10.436], [9.18, 1.547, 6.235], [4.602, 1.119, 10.442], [6.654, 5.392, 6.49], [0.56, 3.416, 11.818], [4.937, 0.909, 12.05], [1.204, 1.643, 8.987], [4.4, 2.117, 12.858], [8.879, 10.145, 12.533], [6.524, 0.679, 12.182], [8.704, 4.776, 11.992], [7.882, 5.614, 7.496], [3.874, 9.891, 6.52], [2.011, 6.292, 8.985], [0.234, 8.652, 11.867], [4.169, 10.078, 12.595], [5.508, 2.968, 6.352], [5.489, 7.586, 12.737], [10.183, 0.298, 5.886], [0.75, 9.684, 6.449], [4.953, 0.424, 5.817], [7.108, 7.923, 9.42], [9.308, 1.839, 7.834], [1.552, 4.785, 11.563], [9.91, 10.456, 10.132], [0.594, 5.957, 12.04], [0.666, 5.363, 5.377], [6.073, 1.426, 6.499], [3.725, 6.947, 6.682], [9.153, 5.271, 6.651], [5.13, 4.514, 8.49], [2.08, 5.001, 10.001], [9.458, 3.514, 11.341], [10.303, 4.247, 6.192], [4.221, 5.457, 6.225], [9.773, 3.482, 9.763], [0.87, 0.096, 9.403], [9.31, 8.739, 15.241], [6.309, 4.882, 9.615], [3.804, 10.355, 8.084], [8.67, 2.151, 11.696], [2.442, 7.147, 5.746], [4.506, 8.368, 6.445], [0.769, 9.697, 8.082], [0.193, 8.203, 5.983], [9.41, 9.324, 11.186], [6.649, 0.376, 16.626], [7.91, 7.113, 8.146], [4.909, 0.551, 9.034], [6.088, 9.158, 9.292], [7.689, 4.542, 8.717], [2.89, 3.023, 15.1], [3.37, 6.848, 8.279], [2.65, 4.349, 12.665], [6.424, 6.528, 10.089], [10.106, 0.394, 17.814], [0.933, 6.576, 23.185], [0.924, 2.574, 21.616], [0.932, 5.099, 21.801], [4.43, 1.322, 23.197], [0.756, 1.292, 18.511], [4.425, 8.103, 19.356], [2.682, 5.425, 23.617], [0.896, 3.003, 19.452], [5.47, 1.098, 19.044], [9.453, 6.461, 16.641], [6.18, 3.985, 22.091], [6.182, 0.173, 23.623], [0.929, 1.318, 23.196], [7.928, 10.352, 21.802], [6.026, 3.956, 19.843], [1.707, 7.113, 17.742], [2.686, 8.887, 19.886], [1.235, 9.494, 15.284], [9.875, 5.688, 13.674], [7.621, 2.124, 15.994], [7.931, 6.574, 23.187], [4.427, 7.822, 21.609], [0.93, 10.354, 21.795], [4.999, 6.802, 14.92], [2.679, 2.615, 23.571], [7.926, 2.575, 21.611], [6.052, 8.645, 15.374], [0.799, 8.142, 19.378], [6.183, 7.865, 23.564], [7.93, 1.323, 23.195], [4.432, 10.35, 21.808], [2.68, 3.983, 22.095], [8.676, 0.705, 18.542], [2.736, 3.667, 19.96], [4.205, 0.294, 15.7], [6.265, 6.186, 16.367], [6.18, 9.237, 22.093], [9.68, 9.239, 22.081], [10.134, 10.438, 14.557], [0.504, 7.784, 16.103], [7.757, 8.548, 17.872], [4.431, 6.57, 23.192], [2.674, 7.868, 23.562], [9.673, 2.619, 23.573], [7.926, 7.825, 21.602], [2.834, 5.319, 17.538], [6.272, 8.846, 19.984], [9.682, 5.43, 23.615], [4.43, 5.098, 21.802], [7.994, 3.641, 17.22], [9.681, 7.87, 23.552], [4.592, 2.765, 19.544], [4.427, 2.571, 21.612], [2.679, 9.236, 22.087], [0.2, 9.357, 17.791], [0.833, 6.612, 14.648], [5.94, 2.834, 15.452], [7.608, 5.826, 18.789], [8.203, 7.531, 19.543], [9.682, 0.175, 23.613], [6.181, 5.423, 23.615], [10.015, 6.614, 19.351], [4.234, 6.29, 18.682], [6.931, 10.311, 18.618], [2.676, 0.173, 23.616], [8.294, 1.359, 14.188], [7.93, 5.102, 21.8], [0.933, 7.824, 21.598], [6.178, 2.616, 23.566], [9.679, 3.987, 22.096], [9.734, 3.874, 19.884], [1.047, 4.311, 17.881], [1.137, 1.0, 13.72], [4.234, 2.217, 16.217], [5.502, 5.271, 13.736], [6.3, 4.766, 17.792], [9.442, 5.014, 18.098], [4.217, 3.781, 13.801], [4.257, 3.616, 17.693], [3.62, 8.31, 14.327], [8.038, 6.516, 13.939], [6.784, 5.868, 12.317], [2.944, 7.953, 11.842], [10.173, 3.917, 14.444], [2.771, 10.294, 14.432], [1.306, 2.976, 13.89], [4.985, 9.209, 17.722], [9.604, 9.039, 20.044], [9.753, 0.942, 16.284], [3.527, 5.779, 15.79], [7.867, 7.474, 15.923]]}, "structure_after_r2SCAN": {"cell_angstrom": [10.5, 10.5, 29.0], "elements": "O Si O O O Si Si Si Si O O Si O O Si O O Si O O O Si O O O O O Si Si Si O O O O O Si O Si O Si O O O Si Si O O O Si Si O O Si O Si O O O O O O Si O O Si O O O O O O Si Hf O O Hf O Hf O Hf O O Hf O Hf O O O O O Hf Hf Hf O O Hf O O O Hf O Hf O Hf O O O O Hf Hf Hf Hf O Hf O O O Hf O O O O O Hf O Hf O O O O Hf O O O O Hf O O O O O Hf O O O Mg O Sc Sc Sc O O O Sc O O Mg Sc O O O O Sc", "tags": "0001011010000111101011011110001101000101110000011001111010000110010101112222112111222211111122212211222211112211122221122121221111122111212222111111111111111111111", "positions_angstrom": [[9.705, 2.914, 5.459], [5.353, 4.503, 6.869], [2.316, 9.972, 5.983], [6.187, 4.295, 11.082], [0.91, 6.389, 7.799], [1.664, 8.476, 11.072], [5.469, 9.887, 16.224], [0.956, 6.766, 6.2], [4.187, 8.445, 12.787], [6.154, 0.969, 8.065], [7.594, 1.298, 5.897], [10.492, 2.656, 8.609], [0.578, 3.699, 7.513], [8.304, 8.343, 10.542], [8.068, 1.088, 12.611], [1.417, 7.484, 9.876], [1.953, 9.973, 10.438], [9.18, 1.547, 6.235], [4.612, 1.136, 10.436], [6.654, 5.392, 6.49], [0.646, 3.428, 11.794], [5.003, 0.914, 12.027], [1.204, 1.643, 8.987], [4.447, 2.083, 12.878], [8.921, 10.175, 12.522], [6.599, 0.73, 12.117], [8.799, 4.822, 11.984], [7.882, 5.614, 7.496], [3.874, 9.891, 6.52], [2.011, 6.292, 8.985], [0.23, 8.63, 11.859], [4.267, 10.069, 12.558], [5.508, 2.968, 6.352], [5.518, 7.572, 12.71], [10.183, 0.298, 5.886], [0.75, 9.684, 6.449], [4.953, 0.424, 5.817], [7.103, 7.927, 9.416], [9.308, 1.839, 7.834], [1.659, 4.775, 11.554], [9.91, 10.446, 10.121], [0.728, 5.961, 12.045], [0.666, 5.363, 5.377], [6.073, 1.426, 6.499], [3.725, 6.947, 6.682], [9.153, 5.271, 6.651], [5.13, 4.514, 8.49], [2.132, 4.998, 9.98], [9.542, 3.55, 11.344], [10.303, 4.247, 6.192], [4.221, 5.457, 6.225], [9.802, 3.51, 9.757], [0.873, 0.094, 9.403], [9.4, 8.82, 15.236], [6.314, 4.884, 9.618], [3.804, 10.355, 8.084], [8.755, 2.191, 11.706], [2.442, 7.147, 5.746], [4.506, 8.368, 6.445], [0.769, 9.697, 8.082], [0.193, 8.203, 5.983], [9.414, 9.324, 11.183], [6.743, 0.442, 16.603], [7.91, 7.113, 8.146], [4.909, 0.551, 9.034], [6.08, 9.165, 9.292], [7.689, 4.542, 8.717], [3.004, 3.062, 15.091], [3.37, 6.848, 8.279], [2.776, 4.33, 12.63], [6.424, 6.532, 10.075], [10.21, 0.489, 17.786], [1.063, 6.661, 23.172], [1.055, 2.659, 21.604], [1.063, 5.184, 21.788], [4.561, 1.407, 23.185], [0.861, 1.392, 18.481], [4.548, 8.18, 19.355], [2.813, 5.51, 23.604], [1.016, 3.09, 19.442], [5.576, 1.186, 19.003], [9.55, 6.525, 16.611], [6.311, 4.07, 22.078], [6.313, 0.258, 23.611], [1.06, 1.404, 23.184], [8.059, 10.437, 21.79], [6.138, 4.038, 19.841], [1.827, 7.197, 17.723], [2.816, 8.971, 19.875], [1.321, 9.56, 15.259], [9.982, 5.76, 13.66], [7.696, 2.199, 15.966], [8.062, 6.66, 23.175], [4.558, 7.908, 21.597], [1.061, 10.439, 21.783], [5.093, 6.837, 14.914], [2.81, 2.7, 23.559], [8.056, 2.66, 21.599], [6.127, 8.707, 15.349], [0.921, 8.246, 19.356], [6.314, 7.95, 23.552], [8.06, 1.408, 23.183], [4.562, 10.435, 21.796], [2.811, 4.068, 22.083], [8.777, 0.796, 18.507], [2.859, 3.764, 19.944], [4.287, 0.341, 15.702], [6.366, 6.264, 16.351], [6.311, 9.322, 22.08], [9.81, 9.324, 22.069], [10.218, 10.502, 14.544], [0.606, 7.852, 16.091], [7.872, 8.628, 17.852], [4.562, 6.655, 23.18], [2.805, 7.953, 23.55], [9.804, 2.704, 23.561], [8.057, 7.91, 21.59], [2.947, 5.399, 17.553], [6.398, 8.93, 19.967], [9.812, 5.515, 23.602], [4.56, 5.184, 21.789], [8.054, 3.726, 17.192], [9.812, 7.955, 23.54], [4.71, 2.848, 19.535], [4.558, 2.656, 21.599], [2.81, 9.321, 22.075], [0.309, 9.454, 17.773], [0.926, 6.717, 14.61], [6.01, 2.86, 15.388], [7.727, 5.917, 18.79], [8.327, 7.628, 19.528], [9.812, 0.26, 23.6], [6.312, 5.508, 23.603], [10.134, 6.72, 19.298], [4.36, 6.37, 18.687], [7.04, 10.39, 18.591], [2.807, 0.258, 23.603], [8.347, 1.409, 14.171], [8.061, 5.187, 21.787], [1.064, 7.909, 21.586], [6.308, 2.701, 23.554], [9.809, 4.072, 22.084], [9.866, 3.968, 19.875], [1.159, 4.397, 17.88], [1.223, 1.045, 13.692], [4.327, 2.266, 16.236], [5.623, 5.289, 13.759], [6.402, 4.87, 17.808], [9.543, 5.09, 18.09], [4.364, 3.774, 13.795], [4.387, 3.707, 17.683], [3.691, 8.348, 14.326], [8.131, 6.59, 13.904], [6.869, 5.896, 12.318], [2.957, 7.978, 11.856], [10.298, 3.989, 14.413], [2.865, 10.349, 14.417], [1.426, 3.01, 13.873], [5.097, 9.266, 17.709], [9.731, 9.135, 20.028], [9.863, 1.027, 16.256], [3.623, 5.841, 15.802], [7.968, 7.551, 15.906]]}, "run_times": ["melt and quench of 2 cells with the learned potential PET-MAD, 64 runs (163 atoms): 2,967 to 6,470 s each on 4 vCPUs (AMD EPYC, Intel Xeon).", "r²SCAN relaxation, 128 runs (163 atoms): 99 to 826 s each on 16 vCPUs (AMD EPYC, Intel Xeon).", "HSE06 single point, 4 runs (163 atoms): 669 to 952 s each on 16 vCPUs (Intel Xeon)."]}